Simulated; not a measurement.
{"formula": "Zn3MnS4", "space_group": "P-43m", "property": "band gap and magnetic moments under pressure", "method": {"name": "r²SCAN, from cells of slightly less and more volume with the shape and atoms relaxed, at 0 K", "program": "dft", "known_error": "In our tests of r²SCAN on nine mostly stiff crystals without moments, the gap's dE/d ln V was on average 1.0 eV from the measured one and its dE/dP 7 meV per GPa, though a soft crystal's error per GPa can be many times that, and those tests say nothing of a magnet's slopes."}, "notes": ["The remaining notes are on the crystal's structure and ground state.", "r²SCAN can choose the wrong magnetic order, or give one to a crystal that really has none."], "caution": "The crystal's structure or ground state is in some doubt; see the notes after the results.", "values": {"gap_slope_with_pressure_meV_per_GPa": 44.2, "gap_slope_with_log_volume_eV": -3.26, "least_direct_gap_slope_with_log_volume_eV": -3.3, "log_moment_slope_with_log_volume": 0.06, "hydrostatic_bulk_modulus_GPa": 73.7}, "structure": {"cell": {"a": 5.44}, "sites": [["Zn", "3c", 0, 0.5, 0.5], ["Mn", "1a", 0, 0, 0], ["S", "4e", 0.2546, 0.2546, 0.2546]], "relaxed_in": "r²SCAN", "starting_structure": "a calculated one from the Alexandria database"}, "ground_state": {"method": "r²SCAN", "program": "dft", "energy_above_hull_meV_per_atom": 17, "band_gap_eV": 2.38, "magnetic_order": "antiferromagnetic"}, "notes_on_the_results": {"notes": ["With 2% less and more volume (steps of 0.02 in ln V), and the shape and atoms relaxed, in the same magnetic order, the pressure changes by +1.54 and −1.41 GPa, which is a bulk modulus of 73.7 GPa.", "The r²SCAN gap changes by +65 meV when squeezed and by −65 meV when stretched, so dE/d ln V is −3.26 eV and dE/dP is 44.2 meV per GPa.", "The least direct gap changes by +66 meV when squeezed and by −66 meV when stretched, so its dE/d ln V is −3.30 eV and its dE/dP is 44.7 meV per GPa.", "The integral of the spin density's size, which is 0.62 μB per atom, changes by −0.12% when squeezed and by +0.11% when stretched, so d ln m/d ln V is 0.06.", "The remaining notes are on the crystal's structure and ground state.", "Another structure of this formula, one from the Materials Project in space group P3m1, lies 6 meV per atom below the crystal.", "Without a U, the gap in r²SCAN of a compound with moments on an open d shell can be several times too narrow."]}, "run_times": {"this_property": ["r²SCAN relaxation in a fixed cell, 5 runs (16 atoms, 175 k-points, spin-polarised): from 17 s (1 step) to 25 s (2 steps) on 16 vCPUs (Intel Xeon), summing to 1.8 min.", "r²SCAN single point with band energies, 3 runs (16 atoms, 175 k-points, bands at 35 k-points, spin-polarised): 12 to 20 s each on 16 vCPUs, summing to 44 s.", "Together these used 40 vCPU-minutes."]}}